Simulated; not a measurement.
{"formula": "C4H9NaO7", "space_group": "P-1", "property": "electronic permittivity and Born charges", "method": {"name": "HSE06 perturbation theory, with the ions held, on the structure from r²SCAN+rVV10", "program": "dft", "known_error": "In our tests of HSE06 on 19 crystals without moments, the electronic permittivity was typically 2% from the measured one, and at worst 35% too low, but no tested crystal was molecular or hydrogen-bonded."}, "notes": ["The indices and the reflectance, at normal incidence, hold well below the gap and above the vibrations, and the polarisability is by Clausius and Mossotti's relation. A single permittivity is a mean over directions, and the single index and the reflectance follow from the mean electronic permittivity. The principal indices are listed lowest first, and the birefringence is their spread.", "Tensors have x along a and y in the plane of a and b, and a Born tensor is that of the atom at its site's listed position, with a row for each direction of the field. An element's sites are numbered in the structure's order.", "The structure's stability wasn't tested in HSE06.", "The remaining notes are on the crystal's structure and ground state.", "The gap in r²SCAN+rVV10 is typically 20 to 30% too narrow, by our tests."], "values": {"electronic_permittivity": 2.27, "refractive_index": 1.51, "principal_refractive_indices": [1.395, 1.497, 1.618], "birefringence": 0.222, "reflectance_below_the_gap": 0.041, "electronic_polarisability_Å3_per_formula_unit": 13.5, "electronic_permittivity_tensor": [[2.27, 0.01, 0.1], [0.01, 1.95, 0.02], [0.1, 0.02, 2.59]], "born_charges_e": [{"site": "Na", "mean": 1.17, "tensor": [[1.04, 0.02, 0.02], [0.02, 1.05, -0.02], [-0.04, 0.01, 1.43]]}, {"site": "H1", "mean": 0.7, "tensor": [[0.36, -0.03, 0.21], [-0.01, 0.38, -0.04], [0.24, -0.05, 1.37]]}, {"site": "H2", "mean": 0.58, "tensor": [[0.71, 0.04, -0.49], [0.01, 0.35, -0.02], [-0.4, -0.04, 0.67]]}, {"site": "H3", "mean": 0.65, "tensor": [[0.35, 0.05, 0.1], [0.03, 0.57, 0.35], [0.11, 0.49, 1.02]]}, {"site": "H4", "mean": 0.57, "tensor": [[0.36, -0.01, -0.02], [0.01, 0.35, -0.14], [-0.11, -0.17, 0.99]]}, {"site": "H5", "mean": 0.58, "tensor": [[0.78, -0.16, 0.21], [-0.16, 0.38, -0.07], [0.39, -0.11, 0.58]]}, {"site": "H6", "mean": 0.52, "tensor": [[0.35, 0.05, 0.02], [-0.02, 0.67, 0.15], [-0.02, 0.26, 0.53]]}, {"site": "H7", "mean": 0.13, "tensor": [[0.12, 0.01, 0.01], [0, 0.16, 0], [-0.03, 0, 0.09]]}, {"site": "H8", "mean": 0.63, "tensor": [[1.13, -0.07, 0.29], [-0.04, 0.34, -0.02], [0.42, -0.05, 0.43]]}, {"site": "H9", "mean": 0.07, "tensor": [[0.03, 0, -0.04], [-0.01, 0.16, 0], [0.01, -0.01, 0.03]]}, {"site": "C1", "mean": 1.57, "tensor": [[1.7, -0.03, -0.12], [0, 0.61, -0.03], [-0.05, -0.03, 2.39]]}, {"site": "C2", "mean": 1.61, "tensor": [[2.07, 0.03, 0.66], [0.12, 0.5, 0.07], [0.48, -0.03, 2.26]]}, {"site": "C3", "mean": -0.21, "tensor": [[-0.24, -0.01, -0.31], [0.01, -0.12, 0.02], [-0.15, 0.04, -0.27]]}, {"site": "C4", "mean": -0.12, "tensor": [[0.03, 0, 0.24], [0.01, -0.06, -0.01], [0.07, -0.02, -0.33]]}, {"site": "O1", "mean": -1.36, "tensor": [[-1.98, -0.03, -0.01], [-0.08, -0.64, 0.02], [-0.39, 0.03, -1.46]]}, {"site": "O2", "mean": -1.2, "tensor": [[-0.97, 0.04, -0.06], [0.08, -0.62, 0.05], [-0.31, 0.02, -2.01]]}, {"site": "O3", "mean": -1.14, "tensor": [[-1.33, 0.04, 0.21], [-0.01, -0.59, 0.03], [0.45, 0.05, -1.5]]}, {"site": "O4", "mean": -1.11, "tensor": [[-0.84, 0.01, -0.08], [0.02, -0.87, -0.11], [-0.03, -0.19, -1.6]]}, {"site": "O5", "mean": -1.17, "tensor": [[-1.33, -0.01, 0.05], [-0.02, -0.94, -0.14], [-0.04, -0.19, -1.24]]}, {"site": "O6", "mean": -1.44, "tensor": [[-1.31, 0, -0.83], [-0.06, -0.77, -0.09], [-0.48, 0.03, -2.24]]}, {"site": "O7", "mean": -1.04, "tensor": [[-1.03, 0.05, -0.07], [0.1, -0.92, 0.01], [-0.11, -0.04, -1.15]]}]}, "structure": {"cell": {"a": 5.858, "b": 6.078, "c": 11.143, "alpha": 103.76, "beta": 91.23, "gamma": 99.19}, "sites": [["Na", "2i", 0.2465, 0.4596, 0.0691], ["H", "2i", 0.0928, 0.2479, 0.4947], ["H", "2i", 0.1761, 0.1637, 0.2309], ["H", "2i", 0.1832, 0.8993, 0.0473], ["H", "2i", 0.1801, 0.7894, 0.906], ["H", "2i", 0.2408, 0.3621, 0.8272], ["H", "2i", 0.3644, 0.1642, 0.8366], ["H", "2i", 0.4231, 0.6904, 0.3574], ["H", "2i", 0.432, 0.1593, 0.199], ["H", "2i", 0.4809, 0.2266, 0.4306], ["C", "2i", 0.0571, 0.6888, 0.3503], ["C", "2i", 0.1897, 0.8077, 0.6485], ["C", "2i", 0.2837, 0.7165, 0.4193], ["C", "2i", 0.3385, 0.7643, 0.5413], ["O", "2i", 0.0271, 0.2029, 0.3693], ["O", "2i", 0.0485, 0.6382, 0.2364], ["O", "2i", 0.131, 0.2847, 0.5908], ["O", "2i", 0.1421, 0.7533, 0.9843], ["O", "2i", 0.2781, 0.1572, 0.1621], ["O", "2i", 0.2881, 0.8525, 0.7548], ["O", "2i", 0.3773, 0.3293, 0.8676]], "relaxed_in": "r²SCAN+rVV10", "starting_structure": "a measured one from the Crystallography Open Database"}, "ground_state": {"method": "r²SCAN+rVV10", "program": "dft", "energy_above_hull_meV_per_atom": 103, "magnetic_order": "none"}, "run_times": {"this_property": ["HSE06 single point (42 atoms, 8 k-points): 12 s on 16 vCPUs (AMD EPYC).", "HSE06 DFPT permittivity and Born charges with their ground state (42 atoms, 8 k-points, further k-points of its own for the field's response): 1.9 min on 16 vCPUs (Intel Xeon).", "Together these used 34 vCPU-minutes."]}}